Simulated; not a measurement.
{"material": "amorphous Ta₃₉Nb₃₁Hf₁₈Ge₁₂ oxide", "family": "optical oxide films and glasses", "design": {"base": "Ta", "second": "Ge", "second_percent": 12, "third": "Nb", "third_percent": 31, "fourth": "Hf", "fourth_percent": 18}, "nominal_atomic_percent": {"Ge": 3.58, "Hf": 5.37, "Nb": 9.25, "O": 70.15, "Ta": 11.64}, "method": "One cell of this glass, which learned potentials quenched from the melt and DFT then relaxed. One cell's values scatter about the glass's. Springs kept the hot anions from pairing. So fast a quench leaves more disorder than a real glass has, and the composition may really crystallise or unmix. VASP then calculated the cells in r²SCAN+rVV10 at one k-point, without spin. A cell counts as relaxed if no force is over 0.15 eV/Å. A learned potential proposes how the ions follow a strain or a field, and directions in which it slides are pinned. That can leave one cell's modulus a fifth too high. The moduli are Voigt's averages, an upper bound. Neighbours are counted within 1.32 times the cation's usual distance to its three nearest anions, and their means are over the cations. The mean bond length averages each kind of bond's median. The formation energy is from the elements' crystals and molecules, whose runs had their own cutoff and k-meshes, with no correction. The electrons' responses are plain r²SCAN's. The spectrum is of independent electrons on a finer mesh, with the empty bands raised by HSE06's shift. Tauc's line is fitted where α is 30,000 to 200,000 per cm, and no gap is given where it ends well below the cells' lowest transitions. The index is at 633 nm, from ε∞ in a finite field, with that spectrum's dispersion.", "check_against_measurements": {"summary": "Against measurements on dense films and bulk glasses of oxides and oxynitrides, this method's mean error, and its root-mean-square error in a change, were: density 1% low and 5% (45 cases); Young's modulus 18% low and 21% (29 cases); index 1% high and 3% (34 cases); dielectric constant κ 3% low and 37% (76 cases); Tauc gap 13% low and 23% (31 cases, and 1 with no value). Over amorphous materials of all sorts, they were 1% high and 2% for 50 bond lengths, and 1% high and 13% for 53 coordination numbers. No formation energy or thermal conductivity was compared.", "properties": {"density": {"bar": "met", "least_change_taken_as_resolved": "12%"}, "Young's modulus": {"bar": "missed, with an error in a change of 21% (23% among films), against a bar of 11% and 64% for predicting no change", "least_change_taken_as_resolved": "26%"}, "refractive index": {"bar": "missed, with an error in a change of 4.1% among films, against a bar of 3.5% and 19% for predicting no change", "least_change_taken_as_resolved": "7%"}, "dielectric constant κ": {"bar": "missed, with an error in a change of 37% (45% among films), against a bar of 15% and 90% for predicting no change", "least_change_taken_as_resolved": "57%"}, "Tauc gap": {"bar": "missed, with an error in a change of 23%, against a bar of 9% and 39% for predicting no change", "least_change_taken_as_resolved": "26%"}, "mean bond length": {"bar": "missed, with an error in a change of 2.7% among films, against a bar of 2% and 22% for predicting no change", "least_change_taken_as_resolved": "4%"}, "mean coordination number": {"bar": "missed, with an error in a change of 13% (15% among films), against a bar of 10% and 69% for predicting no change", "least_change_taken_as_resolved": "17%"}}}, "atoms_in_the_cell": {"Ge": 4, "Hf": 6, "Nb": 9, "O": 70, "Ta": 11}, "density_g_per_cm3": 6.147, "mean_coordination": 5.333, "mean_bond_length_angstrom": 1.953, "formation_energy_ev_per_atom": -2.917, "static_dielectric_constant": 16.264, "refractive_index": 2.04, "tauc_gap_ev": 4.43, "electronic_dielectric_constant": 3.995, "hse06_gap_between_levels_at_gamma_ev": 4.233, "failures": ["It gave no elastic constants. They came out unstable, which this method's noise can cause."], "structure_from_the_learned_potential": {"cubic_cell_side_angstrom": 11.303, "positions_angstrom": {"Ge": [[5.66, 11.191, 0.311], [5.216, 0.704, 5.019], [4.473, 8.54, 8.197], [6.106, 1.947, 2.188]], "Hf": [[7.161, 8.761, 5.138], [2.342, 4.822, 3.128], [2.847, 1.378, 2.556], [6.553, 7.841, 11.006], [7.994, 2.109, 5.488], [7.661, 9.798, 8.728]], "Nb": [[2.633, 7.174, 5.421], [10.806, 7.296, 4.057], [3.052, 6.725, 11.156], [0.508, 3.289, 9.727], [6.91, 4.139, 11.26], [10.41, 5.229, 1.226], [1.317, 9.907, 3.963], [5.135, 0.825, 8.048], [11.06, 2.542, 3.513]], "O": [[4.614, 1.458, 1.441], [3.511, 5.908, 4.372], [8.834, 1.816, 7.263], [5.11, 4.1, 10.697], [2.047, 1.754, 0.783], [4.703, 7.413, 0.338], [6.975, 6.902, 5.921], [5.907, 8.218, 3.527], [8.701, 5.931, 8.108], [9.875, 6.104, 2.973], [10.226, 6.821, 5.862], [3.147, 0.947, 8.495], [1.728, 5.962, 6.5], [11.033, 10.868, 4.533], [0.384, 4.247, 8.104], [1.644, 7.893, 11.209], [4.711, 10.243, 7.895], [6.516, 9.951, 10.659], [3.147, 8.337, 9.302], [3.959, 7.847, 6.63], [8.931, 4.382, 0.766], [4.122, 0.205, 3.684], [7.372, 3.995, 6.099], [5.8, 10.309, 4.711], [3.175, 5.723, 9.573], [9.729, 2.866, 4.778], [7.483, 2.801, 10.109], [6.052, 8.075, 8.869], [1.083, 6.412, 3.739], [2.659, 5.595, 1.289], [6.191, 1.923, 3.978], [1.266, 1.59, 3.837], [9.153, 11.143, 9.401], [9.373, 10.149, 1.558], [0.864, 1.396, 9.683], [3.373, 3.19, 3.134], [4.88, 10.019, 1.436], [10.022, 2.705, 9.704], [7.102, 5.889, 10.752], [8.916, 8.981, 4.226], [1.278, 10.313, 8.065], [11.202, 8.834, 2.986], [7.166, 9.679, 6.834], [0.271, 4.025, 2.351], [8.461, 8.391, 10.069], [2.016, 10.691, 2.482], [2.212, 10.694, 5.451], [6.982, 0.714, 1.23], [9.33, 8.835, 7.694], [1.181, 3.975, 4.773], [0.281, 4.553, 11.083], [3.109, 8.652, 3.819], [6.607, 3.557, 1.762], [8.315, 0.386, 4.352], [2.153, 10.54, 10.638], [6.886, 0.487, 8.781], [5.567, 5.267, 8.081], [5.219, 2.627, 8.488], [6.341, 1.13, 6.366], [10.926, 9.41, 10.554], [10.402, 7.009, 0.57], [1.045, 8.333, 5.288], [3.285, 3.894, 7.189], [0.357, 7.571, 8.626], [7.85, 8.014, 1.177], [10.16, 1.226, 2.596], [4.633, 0.614, 10.34], [1.148, 1.995, 6.741], [3.959, 1.018, 6.284], [2.612, 3.158, 9.779]], "Ta": [[8.624, 1.557, 9.075], [7.114, 5.51, 7.102], [4.672, 9.537, 3.236], [1.228, 9.102, 9.657], [9.551, 10.7, 3.39], [4.133, 4.137, 9.01], [1.556, 3.988, 6.591], [10.088, 7.237, 7.682], [2.06, 0.398, 7.015], [2.577, 1.015, 10.463], [9.473, 8.655, 0.376]]}}, "structure_relaxed_by_dft": {"cubic_cell_side_angstrom": 11.276, "positions_angstrom": {"Ge": [[5.666, 11.151, 0.297], [5.215, 0.716, 5.016], [4.475, 8.501, 8.165], [6.055, 1.966, 2.185]], "Hf": [[7.131, 8.743, 5.084], [2.323, 4.818, 3.122], [2.815, 1.371, 2.53], [6.564, 7.802, 10.97], [7.981, 2.126, 5.509], [7.667, 9.769, 8.683]], "Nb": [[2.596, 7.137, 5.398], [10.747, 7.303, 4.05], [3.038, 6.707, 11.119], [0.517, 3.256, 9.715], [6.914, 4.135, 11.228], [10.402, 5.217, 1.195], [1.31, 9.875, 3.957], [5.131, 0.819, 8.035], [11.045, 2.552, 3.523]], "O": [[4.573, 1.475, 1.39], [3.501, 5.861, 4.396], [8.848, 1.82, 7.266], [5.094, 4.134, 10.674], [1.94, 1.716, 0.786], [4.709, 7.368, 0.295], [6.937, 6.9, 5.892], [5.859, 8.241, 3.49], [8.67, 5.943, 8.096], [9.879, 6.081, 2.959], [10.19, 6.809, 5.841], [3.143, 0.935, 8.47], [1.65, 5.952, 6.494], [10.999, 10.847, 4.52], [0.335, 4.198, 8.095], [1.656, 7.901, 11.219], [4.707, 10.209, 7.871], [6.531, 9.91, 10.625], [3.155, 8.287, 9.285], [3.926, 7.817, 6.604], [8.915, 4.358, 0.768], [4.141, 0.252, 3.654], [7.351, 3.994, 6.131], [5.731, 10.268, 4.733], [3.074, 5.684, 9.542], [9.701, 2.872, 4.774], [7.454, 2.798, 10.07], [6.068, 8.035, 8.822], [1.085, 6.409, 3.764], [2.643, 5.601, 1.294], [6.175, 1.948, 3.979], [1.254, 1.534, 3.83], [9.168, 11.086, 9.375], [9.335, 10.157, 1.536], [0.896, 1.372, 9.604], [3.345, 3.175, 3.123], [4.863, 9.999, 1.417], [10.019, 2.652, 9.786], [7.132, 5.869, 10.679], [8.911, 8.935, 4.195], [1.295, 10.264, 8.036], [11.183, 8.823, 2.938], [7.163, 9.644, 6.798], [0.28, 4.019, 2.345], [8.473, 8.354, 10.027], [2.135, 10.593, 2.481], [2.23, 10.669, 5.426], [6.958, 0.727, 1.246], [9.349, 8.842, 7.663], [1.154, 3.935, 4.749], [0.311, 4.565, 11.051], [3.073, 8.59, 3.848], [6.562, 3.577, 1.754], [8.273, 0.383, 4.366], [2.191, 10.515, 10.601], [6.896, 0.479, 8.773], [5.522, 5.281, 8.09], [5.195, 2.616, 8.48], [6.339, 1.128, 6.374], [10.917, 9.411, 10.531], [10.399, 6.994, 0.552], [0.998, 8.342, 5.274], [3.25, 3.892, 7.179], [0.374, 7.547, 8.633], [7.845, 7.99, 1.173], [10.125, 1.238, 2.604], [4.646, 0.605, 10.289], [1.119, 1.99, 6.709], [3.946, 1.034, 6.274], [2.624, 3.121, 9.802]], "Ta": [[8.624, 1.53, 9.075], [7.082, 5.531, 7.104], [4.592, 9.552, 3.224], [1.25, 9.079, 9.638], [9.518, 10.705, 3.373], [4.126, 4.149, 8.998], [1.522, 3.982, 6.579], [10.078, 7.226, 7.677], [2.052, 0.404, 6.992], [2.606, 1.029, 10.447], [9.474, 8.65, 0.371]]}}, "run_times": ["melt and quench on the learned potential PET-MAD-S 1.6 (with VASP's single points, to correct its pressure), 6 runs (97 to 101 atoms): 11,415 to 12,175 s each on 4 vCPUs (AMD EPYC).", "r²SCAN+rVV10 relaxation in VASP, 6 runs (97 to 101 atoms): 1,094 to 3,963 s each on 16 vCPUs (AMD EPYC, Intel Xeon).", "r²SCAN response to a field in VASP, 4 runs (97 to 101 atoms): 2,271 to 6,665 s each on 16 vCPUs (AMD EPYC).", "r²SCAN+rVV10 force constants in VASP, 4 runs (97 to 101 atoms): 995 to 1,777 s each on 16 vCPUs (AMD EPYC).", "r²SCAN+rVV10 elastic constants in VASP, 3 runs (97 to 101 atoms): 1,827 to 2,662 s each on 16 vCPUs (AMD EPYC, Intel Xeon).", "HSE06 levels in VASP, 4 runs (97 to 101 atoms): 282 to 390 s each on 16 vCPUs (AMD EPYC, Intel Xeon).", "r²SCAN optical spectrum in VASP, 4 runs (97 to 101 atoms): 1,076 to 1,115 s each on 16 vCPUs (AMD EPYC).", "r²SCAN+rVV10 elastic constants in VASP, with no result, 3 runs: 2,156 to 2,669 s each on 16 vCPUs (AMD EPYC)."]}